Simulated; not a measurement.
{"material": "amorphous SiO₂/largely crystalline HfO₂ with an oxide layer of 75% Sc and 25% Nb", "family": "dipole layers between amorphous silica and largely crystalline hafnia", "design": {"dopant": "Sc", "codopant": "Nb", "share": 25}, "added_cations_1e14_per_cm2": {"Nb": 1.81, "Sc": 5.44}, "method": "Learned potentials made this structure. NEP89 quenched the two films, and PET-MAD relaxed them, and then, with every mass set to 25 u, melted the middle of the stack at 5000 K, held it at 3200 K for 4.5 ps, cooled it to 1400 K in 9 ps and then to 100 K, and relaxed it. r²SCAN at 500 eV (PAW, Γ point, dipole correction) then relaxed it for up to 12 steps, towards 0.12 eV/Å. Atoms tagged 0 stayed where the potentials put them, and those tagged 2 moved as one body. The undoped stacks' and crystalline oxides' values were calculated beforehand in the DFT code, with the same PAW files. A threshold shift is the vacuum step of a blank, which is the same stack with a layer of HfO₂, less this stack's.", "check_against_measurements": "This method missed its check: for six elements, differences between mean shifts were 0.32 V off, where 0.25 was allowed and predicting no change gives 0.44. That supports a large change's direction, and not its size. The other quantities are unchecked. No measured shift was compared for Nb. Measured with Sc alone, in other stacks: −0.05 V for a whole film of its oxide, with fixed charge taken out (Adachi et al., ECS Transactions 11(4), 157, 2007).", "limits": "There is no silicon channel, gate metal or fixed charge, and the layer was put at the interface by hand. The potentials have no explicit long-range electrostatics. PET-MAD's energies favour large dipoles more than r²SCAN's do, so it probably exaggerates differences between layers. The slab's free faces can set its gap. The melt's height is fixed by an assumed volume for each oxide, which the added thickness mostly repeats.", "note": "This is one small glass. Its step scatters from glass to glass by 0.6 to 1.2 V, depending on the layer, so only the mean of many is a prediction. A state's shares are as the DFT code divides it among the atoms, and another division would give other shares.", "zero_of_the_shifts": "The blank only adds HfO₂ to HfO₂, which should shift nothing, yet its vacuum step lies 0.26 ± 0.05 V from that of the stack with no layer, for an unknown cause. So the zero of these shifts is unsure by about that much, and those from the blank were mostly more negative than the measured ones. This layer's mean shift is negative from the blank and positive from the stack with no layer, so the calculation doesn't show which way it moves a threshold.", "threshold_shift_of_all_cells_V": {"mean": -0.209, "standard_error": 0.058, "cells": 128, "mean_from_the_stack_with_no_layer": 0.055}, "r2SCAN": {"vacuum_step_hafnia_less_silica_eV": -1.931, "slab_gap_eV": 3.271, "highest_filled_state_shares": {"O": 0.94, "Si": 0.04, "Hf": 0.0, "Nb": 0.0, "Sc": 0.02}, "lowest_empty_state_shares": {"O": 0.36, "Si": 0.0, "Hf": 0.11, "Nb": 0.52, "Sc": 0.01}, "threshold_shift_V": 0.438, "largest_force_left_eV_per_angstrom": 0.085, "dopants": {"Nb": {"effective_coordination_number": 4.88, "oxygen_bond_angstrom": 1.926, "share_of_its_oxygens_on_Si": 0.2, "share_of_its_oxygens_on_Hf": 0.8}, "Sc": {"effective_coordination_number": 4.27, "oxygen_bond_angstrom": 2.028, "share_of_its_oxygens_on_Si": 0.4, "share_of_its_oxygens_on_Hf": 0.6}}, "Si_O_Si_bridges": 40, "oxygens_on_one_Si": 16, "O_O_bonds": 0}, "HSE06_on_that_structure": {"vacuum_step_hafnia_less_silica_eV": -2.066, "slab_gap_eV": 4.373}, "structure_from_the_learned_potentials": {"cell_angstrom": [10.5, 10.5, 29.0], "elements": "O Si Si O O Si Si O O Si O O Si O O O O O Si O O O O O O O O O Si O O Si O O O Si Si O O O Si O O O Si O O Si O O Si Si Si O Si O O O O Si O O Si Si Si O Si Si O O O O Hf Hf O Hf Hf O O O Hf Hf O O O O O O O O O O Hf O O O Hf Hf Hf O O O O O O Hf O Hf O O O O O O O O O Hf Hf Hf O O O Hf O O O Hf O O Hf Hf Hf O O Hf O O Hf O O Hf O Hf O O O Nb Sc Sc Sc O O Sc O O O O O O Sc Nb O Sc O O", "tags": "1000101111101001001100001010101011101111000010000101110001101010001001101211121122121222121222211212211122211212112222212111111212112122221111221111111111111111111111", "positions_angstrom": [[10.27, 0.047, 10.001], [2.773, 7.508, 6.144], [5.548, 6.995, 6.948], [3.584, 1.217, 7.889], [3.128, 0.864, 10.587], [3.217, 6.475, 8.654], [10.284, 5.083, 10.68], [0.173, 10.102, 13.856], [7.127, 8.599, 11.446], [7.004, 10.203, 11.142], [8.598, 2.056, 9.671], [2.497, 7.604, 7.743], [1.322, 8.948, 13.556], [8.548, 8.969, 5.986], [0.393, 4.509, 6.723], [9.206, 9.582, 16.072], [6.854, 7.806, 7.46], [10.115, 5.268, 9.086], [3.962, 1.627, 9.436], [9.135, 6.637, 15.916], [9.142, 8.653, 8.556], [6.147, 5.694, 6.186], [2.276, 0.732, 5.756], [8.913, 0.657, 7.523], [0.024, 1.856, 11.752], [10.33, 0.14, 5.379], [1.541, 8.565, 12.002], [8.212, 4.478, 7.43], [9.716, 0.256, 15.003], [4.796, 1.503, 5.606], [8.802, 4.782, 11.27], [2.027, 4.667, 6.676], [2.833, 6.742, 10.24], [5.645, 0.207, 11.871], [5.568, 1.914, 9.746], [0.05, 9.358, 8.977], [5.374, 3.546, 9.623], [2.842, 9.482, 13.825], [4.564, 0.21, 15.003], [0.3, 6.458, 11.372], [6.69, 4.342, 6.887], [7.545, 0.778, 5.263], [4.416, 7.71, 5.992], [2.776, 3.269, 6.267], [4.343, 1.314, 16.183], [5.593, 3.934, 8.029], [2.401, 5.958, 5.708], [9.656, 5.201, 7.538], [9.346, 6.672, 6.927], [0.946, 7.656, 14.44], [8.824, 0.057, 5.991], [7.334, 4.725, 11.932], [1.456, 7.443, 10.85], [0.932, 8.226, 9.592], [1.202, 10.078, 6.084], [2.55, 5.073, 8.164], [4.798, 6.534, 8.308], [1.02, 4.113, 10.923], [3.711, 3.289, 9.786], [6.364, 1.635, 6.02], [6.215, 4.33, 10.75], [6.475, 1.238, 7.602], [9.425, 1.155, 10.85], [3.366, 1.736, 6.373], [7.773, 1.135, 8.585], [0.888, 9.844, 7.674], [6.766, 7.781, 12.785], [8.456, 7.984, 7.252], [6.737, 3.186, 5.775], [5.223, 4.076, 14.659], [7.208, 10.395, 9.541], [1.851, 8.677, 5.49], [6.682, 4.139, 18.315], [4.633, 2.136, 23.311], [10.368, 4.813, 20.098], [6.862, 1.124, 17.931], [0.912, 3.105, 19.583], [2.882, 0.988, 23.736], [8.466, 1.212, 14.687], [2.85, 5.206, 20.104], [2.88, 10.053, 22.208], [6.386, 10.052, 22.206], [10.454, 1.439, 19.426], [4.633, 3.389, 21.73], [3.743, 6.555, 15.126], [6.385, 8.679, 23.676], [9.883, 8.678, 23.688], [8.144, 8.641, 21.725], [2.762, 7.596, 19.501], [2.881, 6.24, 23.737], [4.735, 8.114, 18.237], [4.633, 0.664, 21.921], [9.88, 4.798, 22.212], [8.132, 5.917, 21.917], [6.384, 0.987, 23.735], [8.267, 10.325, 18.653], [2.873, 9.254, 18.358], [4.632, 7.386, 23.308], [1.846, 6.645, 15.833], [1.125, 8.64, 21.725], [8.135, 3.391, 21.728], [8.081, 2.588, 17.599], [6.278, 5.071, 20.107], [5.974, 10.423, 19.702], [1.132, 0.668, 21.919], [2.88, 4.8, 22.215], [4.632, 5.914, 21.922], [1.064, 6.489, 19.621], [5.842, 2.455, 19.081], [6.384, 3.428, 23.683], [0.898, 6.261, 17.607], [8.135, 0.667, 21.916], [5.842, 2.031, 16.306], [3.079, 10.332, 20.075], [1.132, 3.389, 21.732], [2.879, 8.68, 23.676], [6.383, 6.239, 23.735], [8.135, 2.134, 23.31], [6.383, 4.801, 22.212], [8.155, 6.685, 19.863], [4.634, 8.639, 21.725], [7.862, 7.754, 18.017], [5.006, 5.325, 17.883], [4.25, 1.454, 19.854], [0.532, 3.607, 17.65], [6.123, 7.503, 15.805], [6.322, 7.55, 20.077], [8.134, 7.386, 23.308], [0.19, 1.029, 16.122], [9.878, 3.426, 23.686], [7.594, 3.046, 15.013], [10.072, 0.193, 17.978], [1.129, 7.387, 23.309], [3.12, 2.342, 15.813], [9.88, 6.235, 23.737], [9.883, 10.048, 22.21], [9.883, 0.983, 23.737], [1.13, 5.915, 21.921], [4.516, 6.365, 19.614], [8.365, 5.18, 18.606], [7.206, 4.661, 16.332], [4.409, 8.608, 15.077], [2.883, 3.429, 23.687], [1.132, 2.134, 23.314], [9.524, 3.649, 15.381], [7.418, 3.673, 13.16], [7.853, 8.187, 13.977], [8.009, 8.022, 15.866], [5.408, 5.608, 15.867], [3.94, 0.418, 12.687], [9.47, 4.908, 16.954], [1.792, 4.678, 15.146], [6.868, 6.182, 12.507], [3.411, 3.71, 14.286], [6.443, 9.803, 16.921], [2.809, 8.492, 16.437], [4.054, 0.621, 17.691], [9.906, 7.475, 19.97], [2.787, 2.582, 19.432], [0.919, 9.378, 18.303], [1.82, 2.449, 11.315], [6.402, 8.885, 18.607], [3.059, 2.273, 12.929], [0.927, 2.958, 15.895], [5.302, 8.22, 13.336], [8.285, 0.482, 11.788]]}, "structure_after_r2SCAN": {"cell_angstrom": [10.5, 10.5, 29.0], "elements": "O Si Si O O Si Si O O Si O O Si O O O O O Si O O O O O O O O O Si O O Si O O O Si Si O O O Si O O O Si O O Si O O Si Si Si O Si O O O O Si O O Si Si Si O Si Si O O O O Hf Hf O Hf Hf O O O Hf Hf O O O O O O O O O O Hf O O O Hf Hf Hf O O O O O O Hf O Hf O O O O O O O O O Hf Hf Hf O O O Hf O O O Hf O O Hf Hf Hf O O Hf O O Hf O O Hf O Hf O O O Nb Sc Sc Sc O O Sc O O O O O O Sc Nb O Sc O O", "tags": "1000101111101001001100001010101011101111000010000101110001101010001001101211121122121222121222211212211122211212112222212111111212112122221111221111111111111111111111", "positions_angstrom": [[10.338, 0.072, 9.995], [2.773, 7.508, 6.144], [5.548, 6.995, 6.948], [3.584, 1.217, 7.889], [3.153, 0.811, 10.553], [3.217, 6.475, 8.654], [10.379, 4.998, 10.644], [0.413, 10.0, 13.742], [7.255, 8.447, 11.312], [7.063, 10.056, 11.063], [8.585, 2.028, 9.701], [2.497, 7.604, 7.743], [1.536, 8.826, 13.484], [8.548, 8.969, 5.986], [0.393, 4.509, 6.723], [9.488, 9.379, 15.937], [6.854, 7.806, 7.46], [10.115, 5.268, 9.086], [3.986, 1.608, 9.426], [9.397, 6.442, 15.689], [9.142, 8.653, 8.556], [6.147, 5.694, 6.186], [2.276, 0.732, 5.756], [8.913, 0.657, 7.523], [-0.032, 1.835, 11.811], [10.33, 0.14, 5.379], [1.663, 8.531, 11.914], [8.212, 4.478, 7.43], [9.947, 0.088, 14.902], [4.796, 1.503, 5.606], [8.923, 4.652, 11.234], [2.027, 4.667, 6.676], [2.874, 6.728, 10.23], [5.69, 0.023, 11.774], [5.595, 1.872, 9.748], [0.05, 9.358, 8.977], [5.407, 3.506, 9.607], [3.061, 9.318, 13.746], [4.793, 0.086, 14.827], [0.415, 6.344, 11.386], [6.69, 4.342, 6.887], [7.545, 0.778, 5.263], [4.416, 7.71, 5.992], [2.776, 3.269, 6.267], [4.597, 1.182, 16.012], [5.593, 3.934, 8.029], [2.401, 5.958, 5.708], [9.656, 5.201, 7.538], [9.346, 6.672, 6.927], [1.153, 7.525, 14.341], [8.824, 0.057, 5.991], [7.456, 4.58, 11.865], [1.484, 7.393, 10.807], [0.868, 8.161, 9.584], [1.202, 10.078, 6.084], [2.55, 5.073, 8.164], [4.798, 6.534, 8.308], [1.103, 3.992, 10.796], [3.754, 3.265, 9.781], [6.364, 1.635, 6.02], [6.291, 4.272, 10.711], [6.475, 1.238, 7.602], [9.418, 1.114, 10.86], [3.366, 1.736, 6.373], [7.773, 1.135, 8.585], [0.888, 9.844, 7.674], [6.96, 7.64, 12.674], [8.456, 7.984, 7.252], [6.737, 3.186, 5.775], [5.425, 3.893, 14.492], [7.238, 10.347, 9.483], [1.851, 8.677, 5.49], [6.984, 3.928, 18.114], [4.956, 1.917, 23.105], [10.675, 4.615, 19.908], [7.118, 0.904, 17.707], [1.209, 2.91, 19.369], [3.205, 0.769, 23.529], [8.665, 0.99, 14.602], [3.165, 4.997, 19.902], [3.203, 9.835, 22.002], [6.708, 9.833, 22.0], [10.739, 1.243, 19.255], [4.955, 3.17, 21.523], [4.005, 6.387, 15.0], [6.708, 8.46, 23.47], [10.206, 8.459, 23.481], [8.466, 8.422, 21.518], [3.079, 7.398, 19.334], [3.203, 6.021, 23.53], [5.045, 7.914, 18.061], [4.956, 0.446, 21.714], [10.203, 4.579, 22.006], [8.455, 5.698, 21.71], [6.706, 0.768, 23.528], [8.525, 10.094, 18.444], [3.185, 9.062, 18.208], [4.955, 7.168, 23.102], [2.112, 6.499, 15.681], [1.447, 8.422, 21.518], [8.458, 3.172, 21.521], [8.345, 2.357, 17.388], [6.608, 4.858, 19.909], [6.272, 10.219, 19.514], [1.454, 0.449, 21.713], [3.202, 4.581, 22.008], [4.954, 5.695, 21.715], [1.372, 6.309, 19.448], [6.154, 2.246, 18.889], [6.707, 3.21, 23.476], [1.18, 6.085, 17.444], [8.457, 0.449, 21.71], [6.107, 1.868, 16.118], [3.397, 10.157, 19.894], [1.454, 3.17, 21.526], [3.201, 8.461, 23.47], [6.705, 6.02, 23.529], [8.457, 1.916, 23.104], [6.705, 4.582, 22.005], [8.476, 6.442, 19.648], [4.956, 8.42, 21.518], [8.181, 7.538, 17.829], [5.309, 5.123, 17.704], [4.566, 1.286, 19.688], [0.815, 3.417, 17.455], [6.419, 7.286, 15.637], [6.649, 7.339, 19.879], [8.457, 7.168, 23.101], [0.433, 0.852, 16.01], [10.201, 3.208, 23.48], [7.834, 2.84, 14.86], [10.351, -0.027, 17.831], [1.452, 7.169, 23.102], [3.374, 2.213, 15.68], [10.202, 6.016, 23.53], [10.206, 9.83, 22.004], [10.205, 0.765, 23.531], [1.453, 5.696, 21.714], [4.825, 6.162, 19.416], [8.683, 4.949, 18.384], [7.472, 4.457, 16.14], [4.717, 8.48, 14.998], [3.205, 3.21, 23.481], [1.454, 1.915, 23.108], [9.782, 3.43, 15.195], [7.562, 3.458, 13.02], [8.092, 8.082, 13.807], [8.28, 7.836, 15.679], [5.672, 5.411, 15.682], [4.012, 0.31, 12.606], [9.773, 4.732, 16.726], [1.989, 4.544, 15.016], [7.042, 6.029, 12.492], [3.6, 3.624, 14.133], [6.684, 9.55, 16.695], [3.086, 8.33, 16.296], [4.372, 0.451, 17.509], [10.204, 7.268, 19.799], [3.081, 2.371, 19.235], [1.226, 9.192, 18.168], [1.785, 2.307, 11.304], [6.732, 8.673, 18.438], [3.07, 2.158, 12.887], [1.19, 2.762, 15.698], [5.507, 8.063, 13.245], [8.314, 0.344, 11.754]]}, "run_times": ["melt and quench of 2 cells with the learned potential PET-MAD, 64 runs (166 atoms): 2,977 to 4,756 s each on 4 vCPUs (AMD EPYC, Intel Xeon).", "r²SCAN relaxation, 128 runs (166 atoms): 106 to 1,069 s each on 16 vCPUs (AMD EPYC, Intel Xeon).", "HSE06 single point, 4 runs (166 atoms): 467 to 502 s each on 16 vCPUs (AMD EPYC)."]}